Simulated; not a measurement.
{"formula": "MnRh2IrO8", "space_group": "Cmmm", "property": "relaxed structure and formation energy", "method": {"name": "r²SCAN+U (U = 1.7 eV on Mn)", "program": "The DFT code, and the DFT code for spin–orbit coupling, in r²SCAN's locally collinear form", "known_error": "On oxides and halides with a U in our tests, it missed measured formation enthalpies by 0.03 eV per atom and volumes by 1% on average. Its competing phases and elements may have used one too. Put on one zero, their energies agreed within 0.13 meV per atom in nine of ten, but about one magnetic run in fifty ended in another state."}, "notes": ["A learned potential took the relaxation's first steps, and DFT finished it. No distortion of lower symmetry was looked for, except any that an order of spins or orbitals brings, so the crystal may be unstable against one.", "The values with spin–orbit coupling rest on a further run, with no atom moved and the spins started along c. All the others leave it out.", "The hull is built from a list of measured and predicted phases of these elements, in the same method. Most of those were relaxed by a learned potential and then loosely by DFT, which in a few left the potential's cell as it was.", "The energies of the metals with a U, and of O₂, F₂ and Cl₂, each have a shift that is fitted to measured formation enthalpies.", "The states at the Fermi level are averaged over about 0.1 eV.", "A label such as O1 counts that element's sites, in the structure's order.", "The formation energy is relative to Mn's fitted energy, fcc Rh, fcc Ir and O₂'s fitted energy.", "Our list of phases has no other structure of this formula, so none was compared.", "r²SCAN+U can choose the wrong magnetic order, or give one to a crystal that really has none."], "caution": "Some of these results are doubtful; see the notes after them.", "structure": {"cell": {"a": 6.317, "b": 6.342, "c": 6.104}, "sites": [["Mn", "2a", 0, 0, 0], ["Rh", "4l", 0, 0.5, 0.247], ["Ir", "2d", 0, 0, 0.5], ["O", "4g", 0.3004, 0, 0], ["O", "4h", 0.3023, 0, 0.5], ["O", "8n", 0, 0.1896, 0.2432]], "relaxed_in": "r²SCAN+U (U = 1.7 eV on Mn)", "before_relaxation": {"source": "a calculated one from the Alexandria database", "space_group": "Cmmm", "cell": {"a": 6.4, "b": 6.456, "c": 6.272}, "sites": [["Mn", "2a", 0, 0, 0], ["Rh", "4l", 0, 0.5, 0.249], ["Ir", "2d", 0, 0, 0.5], ["O", "4g", 0.3041, 0, 0], ["O", "4h", 0.3023, 0, 0.5], ["O", "8n", 0, 0.1927, 0.2529]]}}, "values": {"formation_energy_eV_per_atom": -1.247, "energy_above_hull_meV_per_atom": 20, "band_gap_eV": 0.0, "states_at_fermi_level_per_eV_per_atom": 0.33, "unenhanced_sommerfeld_coefficient_mJ_per_K2_per_mol_of_atoms": 0.78, "density_g_per_cm3": 7.89, "volume_Å3_per_atom": 10.19, "magnetic_order": "ferrimagnetic", "kind_of_order_is_decided_in_this_method": true, "net_moment_μB_per_formula_unit": 1.5, "formation_energy_with_spin_orbit_eV_per_atom": -1.257, "band_gap_with_spin_orbit_eV": 0.0, "states_at_fermi_level_with_spin_orbit_per_eV_per_atom": 0.38, "dimensions_of_bonding": 3, "is_polar": false, "nearest_neighbours_Å": {"Mn–O": 1.9, "Ir–O": 1.91, "Rh–O": 1.97}, "neighbours": {"Mn": "6 O (2 at 1.90 and 4 at 1.91 Å) [MnO₆ octahedron, angles 78 to 102°]", "Rh": "6 O (4 at 1.97 and 2 at 1.99 Å) [RhO₆ octahedron, angles 78 to 101°]", "Ir": "6 O (2 at 1.91 and 4 at 1.98 Å) [IrO₆ octahedron, angles 75 to 105°]", "O1": "1 Mn at 1.90 Å and 2 Rh at 1.97 Å", "O2": "1 Ir at 1.91 Å and 2 Rh at 1.99 Å", "O3": "1 Mn at 1.91 Å, 1 Rh at 1.97 Å and 1 Ir at 1.98 Å"}, "shortest_distances_of_other_pairs_Å": {"Rh–Rh": 3.02, "Mn–Ir": 3.05, "Mn–Rh": 3.5, "Rh–Ir": 3.52}, "lowest_mixture_of_other_formulas": [{"formula": "Rh2IrO6", "space_group": "P4_2/mnm", "share_of_atoms": 0.75, "formation_energy_eV_per_atom": -1.078, "structure_is_by_analogy": true}, {"formula": "MnO2", "space_group": "P4_2/mnm", "share_of_atoms": 0.25, "formation_energy_eV_per_atom": -1.836, "structure_is_from": "the Materials Project"}], "energy_above_that_mixture_meV_per_atom": 20}, "notes_on_the_results": {"notes": ["That build's U acts on slightly different orbitals, and its runs started from the ground state's moments, but not from its filling of the orbitals. Of the runs with and without the coupling, the DFT code warned, as it usually does for a metal with a U, that a state with another order of spins, orbitals or charges may be lower and have a gap.", "With spin–orbit coupling, Ir's spin density can point many ways within each atom, and r²SCAN has no unique form for that. The run with it takes the locally collinear form, which follows the spin's direction at each point. The gap and Ir's spin can depend strongly on that choice, and on the code. The projected form, which is the DFT code's default and takes only the spin along one axis, tends to give narrower gaps, and the multicollinear form wider ones. None is known to be the most accurate. We haven't tested this form's energies or densities of states against another code.", "Through its 6 O, Mn shares edges with 2 Ir, and corners with 8 Rh. Through its 6 O, Rh shares edges with 2 Rh, and corners with 4 Mn and 4 Ir. Through its 6 O, Ir shares edges with 2 Mn, and corners with 8 Rh.", "Occupations of the d shells' natural orbitals, out of 1 for each spin, with U = 1.7 eV on Mn: Mn, majority 0.99 × 2, 0.98, 0.53, 0.47 and minority 0.31, 0.29, 0.17, 0.16, 0.06.", "The electrons with a U may settle in several states, and this is the lowest that a search found in this cell.", "The crystal comes out as a metal with its U, which suits insulators: a U favours moments, and an order of charges or orbitals that would open a gap can be missed."]}, "run_times": {"relaxation_and_ground_state": ["The learned potential PET-OMat, first guess at the structure, which DFT may not use (12 atoms): 13 s on 4 vCPUs (AMD EPYC).", "r²SCAN+U single point, 5 runs (12 atoms, spin-polarised): from 33 s (72 k-points) to 4.1 min (192 k-points, light settings) on 4 vCPUs (AMD EPYC), summing to 10 min.", "r²SCAN+U single point, 2 runs (24 atoms, 108 k-points, spin-polarised, light settings): 28 to 35 s each on 16 vCPUs (AMD EPYC).", "r²SCAN+U search for the lowest filling of the orbitals, 2 runs (12 atoms, 32 k-points, spin-polarised, light settings): 13 to 17 s each on 4 vCPUs (AMD EPYC).", "r²SCAN+U single point, 19 runs (12 atoms): from 11 s (36 k-points, spin-polarised, light settings) to 27 s (216 k-points, spin-polarised, light settings) on 4 vCPUs (AMD EPYC), summing to 5.6 min.", "r²SCAN+U single point, 11 runs (spin-polarised): from 10 s (24 atoms, 96 k-points, light settings) to 43 s (24 atoms, 128 k-points, light settings) on 16 vCPUs (AMD EPYC), summing to 3.6 min.", "r²SCAN+U relaxation, 4 runs (spin-polarised): from 21 s (12 atoms, 300 k-points, 7 steps) to 65 s (24 atoms, 144 k-points, 7 steps) on 16 vCPUs (AMD EPYC), summing to 3.2 min.", "r²SCAN+U single point with band energies (12 atoms, 720 k-points, bands at 310 k-points, spin-polarised): 24 s on 16 vCPUs (AMD EPYC).", "r²SCAN+U single point (12 atoms, 245 k-points, with the density of states on a finer mesh, spin-polarised): 4.2 min on 4 vCPUs (Intel Xeon).", "r²SCAN+U+SOC single point (12 atoms, 245 k-points, with the density of states on a finer mesh): 13 min on 4 vCPUs (Intel Xeon).", "Together these used 4.5 vCPU-hours."]}}